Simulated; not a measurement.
{"formula": "NaHIBr", "space_group": "Cm", "property": "orbital make-up of the electronic states", "method": {"name": "r²SCAN+rVV10, with Löwdin's projections of the states", "program": "our DFT code", "known_error": "In our tests on 61 crystals, our DFT code and VASP agreed within 0.05 eV on a centre and 1 point on a share nine times in ten, but another choice of orbitals often changes a share by 10 to 60% of itself, and typically moves a centre by 0.1 eV, or by 0.3 for an early metal's d and 0.7 for a metal's p."}, "notes": ["Our DFT code projects the states on free atoms' orbitals, made orthogonal by Löwdin's method, and our own script averages over energy, so counts and shares are approximate.", "A shell's centre is the mean energy of the middle 80% of its filled states, over all its element's atoms, and its marks are the means around their 10% and 90% points. Its count includes its share of the bonds, so a formally empty shell has one too.", "Energies are from the valence-band top, and states are counted down to −12 eV, or −17 for I 5p and Br 4p. A shell may have gaps between its marks, so its centre is a mean and needn't be a level. Weight in a distant band can pull a mark far out, and the centre too.", "The shares of the highest filled and the lowest empty state are means over any states that are degenerate with them. Those within 0.3 eV can differ, since a flatter band nearby can outweigh that state.", "The rest of the states lies in shells that aren't named, such as most elements' outer s, or in no orbital, as between the atoms. Most metals' empty p shells aren't projected on, so their neighbours' counts and shares take in part of that weight.", "These states are calculated without spin–orbit coupling, which would split Br 4p and I 5p.", "The remaining notes are on the crystal's structure and ground state.", "The gap of a halide in r²SCAN+rVV10 is typically 25 to 35% too narrow, by our tests.", "With spin–orbit coupling a gap in r²SCAN+rVV10 is usually too narrow, so it needn't be nearer the real one than the gap without."], "caution": "The crystal's structure or ground state is in some doubt; see the notes after the results.", "values": {"filled_shells": {"H 1s": {"electrons_per_atom": 0.7, "centre_eV": -5.39, "lower_mark_eV": -10.4, "upper_mark_eV": -4.3}, "I 5p": {"electrons_per_atom": 5.4, "centre_eV": -0.86, "lower_mark_eV": -3.0, "upper_mark_eV": -0.2}, "Br 4p": {"electrons_per_atom": 5.5, "centre_eV": -1.91, "lower_mark_eV": -4.5, "upper_mark_eV": -0.8}}, "shares_within_0.3_eV_of_the_valence_band_top_percent": {"I 5p": 91, "Br 4p": 8, "the rest": 1}, "shares_within_0.3_eV_of_the_conduction_band_bottom_percent": {"H 1s": 38, "I 5p": 13, "Br 4p": 12, "the rest": 37}, "shares_of_the_highest_filled_state_percent": {"I 5p": 79, "Br 4p": 19, "H 1s": 1, "the rest": 1}, "shares_of_the_lowest_empty_state_percent": {"H 1s": 40, "I 5p": 12, "Br 4p": 12, "the rest": 35}}, "structure": {"cell": {"a": 7.329, "b": 4.788, "c": 7.483, "beta": 122.49}, "sites": [["Na", "2a", 0, 0, 0], ["H", "2a", 0.492, 0, 0.4588], ["I", "2a", 0.4875, 0, 0.7111], ["Br", "2a", 0.4767, 0, 0.2247]], "relaxed_in": "r²SCAN+rVV10", "starting_structure": "a calculated one from the Alexandria database"}, "ground_state": {"method": "r²SCAN+rVV10", "program": "our DFT code", "energy_above_hull_meV_per_atom": 68, "magnetic_order": "none"}, "notes_on_the_results": {"notes": ["The remaining notes are on the crystal's structure and ground state.", "The crystal's relaxation moved far from the starting structure."]}, "run_times": {"this_property": ["Our DFT code, r²SCAN+rVV10 single point with density of states (4 atoms, 7×7×7 k-mesh, 15×15×15 k-mesh for the density of states): 14 s on 16 vCPUs (AMD EPYC)."]}}